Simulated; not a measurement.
{"formula": "TeSe2", "space_group": "C2/m", "property": "infrared spectrum", "method": {"name": "r²SCAN+rVV10, from the harmonic vibrations at Γ and the Born charges, with the response to a field in r²SCAN", "program": "dft", "known_error": "In our tests of r²SCAN on 200 measured infrared and Raman lines of 41 crystals, half of the frequencies were within 1.6% and nine in ten within 7%, soft ones worst, but no intensity was compared with a measurement."}, "notes": ["Only a few kinds of bond are examined in naming a mode's motion, so it may also stretch others.", "The lines are at their harmonic, transverse frequencies, and a negative one is imaginary. Stability away from Γ wasn't calculated. Intensities are areas, averaged over directions and for a mole of the formula as it's written. A relative one has the largest as 100, and is null where symmetry forbids the line. Brackets give the direction of the field that is absorbed. Only the main shares of the kinetic energy are given.", "The values leave out spin–orbit coupling.", "The remaining notes are on the crystal's structure and ground state.", "Without spin–orbit coupling, a narrow gap in r²SCAN+rVV10 of a compound of Sb, Te, Hg or Tl can be too wide as well as too narrow."], "caution": "Some of these results are doubtful; see the notes after them.", "values": {"infrared_active_lines": 3, "strongest_line_cm-1": null, "as_calculated_for_the_unstable_structure": {"strongest_line_cm-1": null, "its_intensity_km_per_mol": null, "total_intensity_km_per_mol": 918, "highest_polar_longitudinal_frequency_cm-1": 185, "lines": [{"frequency_cm-1": -41, "symmetry": "Au (∥ b)", "relative_intensity": 100, "raman_active": false, "kinetic_energy": "Te 55%, Se 45%", "motion": "stretches Te–Se"}, {"frequency_cm-1": 113, "symmetry": "Bu (⊥ b)", "relative_intensity": 7, "raman_active": false, "kinetic_energy": "Te 55%, Se 45%"}, {"frequency_cm-1": 134, "symmetry": "Bg", "relative_intensity": null, "raman_active": true, "kinetic_energy": "Se 100%", "motion": "turns Se₂ groups"}, {"frequency_cm-1": 161, "symmetry": "Ag", "relative_intensity": null, "raman_active": true, "kinetic_energy": "Se 100%", "motion": "turns Se₂ groups"}, {"frequency_cm-1": 169, "symmetry": "Bu (⊥ b)", "relative_intensity": 18, "raman_active": false, "kinetic_energy": "Te 55%, Se 45%", "motion": "stretches Te–Se"}, {"frequency_cm-1": 254, "symmetry": "Ag", "relative_intensity": null, "raman_active": true, "kinetic_energy": "Se 100%", "motion": "stretches Se–Se"}]}}, "structure": {"cell": {"a": 10.18, "b": 3.925, "c": 5.105, "beta": 109.18}, "sites": [["Te", "2a", 0, 0, 0], ["Se", "4i", 0.4044, 0, 0.5841]], "relaxed_in": "r²SCAN+rVV10", "starting_structure": "a calculated one from the Alexandria database"}, "ground_state": {"method": "r²SCAN+rVV10", "program": "dft", "energy_above_hull_meV_per_atom": 58, "magnetic_order": "none"}, "notes_on_the_results": {"notes": ["By symmetry, the optical modes are 2Ag + Bg, seen in Raman spectra alone; and Au + 2Bu, seen in infrared spectra alone.", "The mode at 41i cm⁻¹ would give the strongest line if its frequency were real. No line or strength counts as a value, since the structure is unstable.", "The Born charges, as means over directions and each element's atoms, are 3.36 for Te and −1.68 for Se. A line's dipole needn't follow from the mean Born charges, since their principal values run from −0.59 to 7.31 for Te and from −3.66 to 0.29 for Se.", "An imaginary frequency means that in r²SCAN+rVV10 the crystal would distort along that vibration. Moving the atoms along the vibration at 41i cm⁻¹ would lower the space group to C2.", "The remaining notes are on the crystal's structure and ground state.", "The crystal lies 58 meV per atom above another structure of this formula, one from the Materials Project in space group C2, whose strongest bonds, judged by their lengths, form chains."]}, "run_times": {"this_property": ["r²SCAN+rVV10 finite-difference Γ-point phonons with their ground state (3 atoms, 240 k-points): 13 s on 16 vCPUs (Intel Xeon).", "r²SCAN DFPT permittivity and Born charges with their ground state (3 atoms, 240 k-points, 1,089-point k-mesh for the density and further k-points of its own for the field's response): 26 s on 16 vCPUs (Intel Xeon).", "Together these used 10 vCPU-minutes."]}}